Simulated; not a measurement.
{"material": "Hf0.5Zr0.5O2 with Ti on 6.25% of the cation sites, as a (111) film at +3% biaxial strain", "wanted": "its permittivity, stiffness and piezoelectric constants", "series": ["Hf0.5Zr0.5O2 with 2 X on cation sites, in a cell of 32 formula units, as a (111) film at +3% strain: the element X changes", "Hf0.5Zr0.5O2 with 2 Ti on cation sites, in a cell of 32 formula units, as a (111) film: the strain changes", "Fluorite oxides with 2 Ti on cation sites, in a cell of 32 formula units, as a (111) film at +3% strain: the host changes"], "method": "Plane-wave PAW DFT in our DFT code, at 0 K, in a neutral periodic cell of 32 formula units, Hf15Zr15Ti2O64, with a smooth cutoff centred at 570 eV (510 in HSE06). Structures were searched with the learned potential PET-MAD, and relaxed on the forces of r²SCAN+rVV10. The cations are in one fixed quasi-random arrangement. The search for the tetragonal phase leans against forms in which Hf and Zr lose their eighth bond, so such a form can lie lower. The film is a bulk cell with no surfaces, whose plane is held at this strain from the same composition's stress-free polar phase (positive is tensile). It can stretch and shear out of that plane. The other phases are clamped to that plane, each in the lowest of the orientations that fit it best. One that wasn't found may last in an orientation that fits less well. Values in r²SCAN, PBEsol and LDA are each relaxed again in that functional, on its own lattice. Gaps are between the last filled and the first empty level on four k-points that include Γ, after a search for lower electronic states, and HSE06's are on the r²SCAN+rVV10 structures. Optical permittivities and Born charges are by perturbation theory, on k-points that our DFT code refines. The ions' harmonic response, the stiffness and the Berry phases are by finite differences on the k-point (¼, ¼, ¼).", "definitions": "Permittivities are relative and at fixed strain, stiffnesses are at fixed field, and piezoelectric constants are the proper ones. All are those of one domain, with no part from moving walls, hopping defects or a change of phase. Axes 1, 2 and 3 are x, y and z, which lie along or near each cell's a, b and c. In the polar phase a is the long axis, and c points along the polarisation as counted from the fluorite structure. The tetragonal phase has a cell like the fluorite's, and its fourfold axis is that of its largest shift, which is usually a. d33f is along the normal of the film, with the plane across it clamped. A mean is a third of the trace. Stiffnesses are the slopes of the stress in the strained state, and C13 is that of σ3. The effective polar frequency is that at which one vibration with all the Born charges' strength would give the ions' part of the permittivity. The shifts are means along axis 3, for a field or a strain along it, and linearity is tested only there. Coordinations are Hoppe's effective ones.", "known_errors": ["Mean errors of r²SCAN+rVV10 against measurements at room temperature, with marks that were set beforehand: monoclinic and polar fluorites' static permittivity, 17% on 4 values (mark 25%); bulk yttria-stabilised zirconia's static permittivity, 21% on 4 values (mark 20%) and 44% on 1 change with doping, which misses; doped tetragonal and cubic films' static permittivity, 41% on 6 values (mark 25%), which misses; yttria-stabilised zirconia's optical permittivity, 9% on 1 value (mark 10%).", "For HfO2 and its alloys alone, the sizes were off by these amounts: static permittivity −31 to +145% (8 values).", "For ZrO2 and its alloys alone, the sizes were off by these amounts: static permittivity −11 to +27% (6 values); optical permittivity +9% (1 value).", "Laboratories differ by up to about half on these permittivities. Stiffnesses, piezoelectric constants, strained films and uncompensated vacancies weren't checked against measurements.", "Against denser k-meshes, in one or two doped cells, the semilocal permittivities, stiffnesses and e33 moved by 0.2% at most, and the shears' e by under 2%, but the one k-point splits tetragonal HfO2's two equal principal values by up to 6%.", "In 16 polar cells VASP, along our DFT code's patterns of shifts, differed on average by 2.9% in the ions' part of ε33, 3.7% in e33 and 0.6% in C33.", "In 3 doped hafnias, the standard deviation between two or three quasi-random arrangements was 0 to 2% in the monoclinic phase's mean static permittivity, 1 to 5% in the polar one's, 18 to 39% in the tetragonal one's and 7 to 43% in e33.", "In 5 doped zirconias, the standard deviation between two or three quasi-random arrangements was 0 to 1% in the monoclinic phase's mean static permittivity, 1 to 10% in the polar one's, 2 to 7% in the tetragonal one's and 3 to 32% in e33."], "doubts": ["Some of these results are doubtful; see the notes after them."], "phases": {"polar orthorhombic (Pca2₁)": {"mean_static_permittivity": {"r²SCAN+rVV10": 35.6, "LDA": 31.9}, "static_permittivity_normal_to_the_film": {"r²SCAN+rVV10": 35.9, "LDA": 30.8}, "static_permittivity_11_22_33": {"r²SCAN+rVV10": [22.5, 34.1, 50.1], "LDA": [24.4, 35.3, 36.1]}, "mean_optical_permittivity": {"r²SCAN+rVV10": 4.94, "LDA": 5.43}, "e33_C_per_m2": {"r²SCAN+rVV10": -4.78, "LDA": -2.36}, "e31_C_per_m2": {"r²SCAN+rVV10": -8.37, "LDA": -3.85}, "e32_C_per_m2": {"r²SCAN+rVV10": -6.23, "LDA": -2.93}, "e15_C_per_m2": {"r²SCAN+rVV10": -0.63, "LDA": -0.83}, "e24_C_per_m2": {"r²SCAN+rVV10": 0.69, "LDA": 0.78}, "d33f_pm_per_V": {"r²SCAN+rVV10": 8.25, "LDA": 2.67}, "C11_C22_C33_GPa": {"r²SCAN+rVV10": [29, 233, 300], "LDA": [216, 341, 355]}, "C23_C13_C12_GPa": {"r²SCAN+rVV10": [20, -62, -80], "LDA": [93, 44, 55]}, "C44_C55_C66_GPa": {"r²SCAN+rVV10": [72, -202, 76], "LDA": [74, 10, 91]}, "gap_eV": {"r²SCAN+rVV10": 3.43, "LDA": 2.98, "HSE06": 4.72}, "lattice_constants_A": {"r²SCAN+rVV10": [5.331, 5.084, 5.09], "LDA": [5.265, 5.037, 5.04]}, "no_value": {"r²SCAN": "It distorted past our own limits for counting it as that phase, or changed its variant. It ended 0.34 Å rms from the pure polar phase, with 8 atoms over 0.7 Å from its sites, and 42% of the way to the monoclinic phase.", "PBEsol": "It distorted past our own limits for counting it as that phase, or changed its variant. It ended 0.36 Å rms from the pure polar phase, with 8 atoms over 0.7 Å from its sites, and 43% of the way to the monoclinic phase."}, "what_explains_them_in_r²SCAN+rVV10": {"angles_deg": [92.2, 92.0, 91.7], "volume_per_cation_site_A3": 34.42, "density_g_per_cm3": 7.787, "by_element": {"Ti": {"coordination": 5.5, "bond_A": 1.975, "bader_charge_e": 2.36, "mean_born_charge_e": 5.32, "shift_against_O_pm_per_MV_per_cm": 2.05, "shift_against_O_pm_per_percent_of_strain": -2.99}, "Hf": {"coordination": 6.3, "bond_A": 2.125, "bader_charge_e": 2.73, "mean_born_charge_e": 5.29, "shift_against_O_pm_per_MV_per_cm": 4.94, "shift_against_O_pm_per_percent_of_strain": -8.79}, "Zr": {"coordination": 6.4, "bond_A": 2.145, "bader_charge_e": 2.69, "mean_born_charge_e": 5.34, "shift_against_O_pm_per_MV_per_cm": 2.26, "shift_against_O_pm_per_percent_of_strain": -3.43}, "O": {"coordination": 3.2, "bond_A": 2.124, "bader_charge_e": -1.35, "mean_born_charge_e": -2.66}}, "mean_stress_in_the_plane_GPa": 6.7, "anions'_mean_polar_shift_A": 0.21, "effective_polar_frequency_per_cm": 239, "ions'_part_of_the_permittivity_33": {"linear": 45.1, "between fields of ±1 MV/cm": 79.9}, "with_the_ions_clamped": {"e33_C_per_m2": 0.55, "C33_GPa": 426}, "ions'_part_of_e33_C_per_m2": {"linear": -5.33, "between strains of ±0.5%": -11.46}}}, "tetragonal (P4₂/nmc)": {"orientation": "It has its fourfold axis at about 55° to the film's normal.", "mean_static_permittivity": {"r²SCAN+rVV10": 49.0, "r²SCAN": 45.2, "PBEsol": 41.1, "LDA": 44.8}, "static_permittivity_normal_to_the_film": {"r²SCAN+rVV10": 27.9, "r²SCAN": 29.2, "PBEsol": 28.6, "LDA": 26.2}, "static_permittivity's_principal_values": {"r²SCAN+rVV10": [18.0, 31.2, 97.7], "r²SCAN": [17.7, 30.6, 87.3], "PBEsol": [18.8, 31.3, 73.1], "LDA": [19.8, 30.9, 83.7]}, "mean_optical_permittivity": {"r²SCAN+rVV10": 4.91, "r²SCAN": 4.86, "PBEsol": 5.33, "LDA": 5.38}, "gap_eV": {"r²SCAN+rVV10": 3.68, "r²SCAN": 3.7, "PBEsol": 3.26, "LDA": 3.24, "HSE06": 4.99}, "lattice_constants_A": {"r²SCAN+rVV10": [5.262, 5.083, 5.105], "r²SCAN": [5.288, 5.095, 5.119], "PBEsol": [5.249, 5.077, 5.102], "LDA": [5.187, 5.04, 5.06]}, "share_of_Hf_and_Zr_with_eight_bonds_of_those_that_vacancies_allow": {"r²SCAN+rVV10": 0.4, "r²SCAN": 0.23, "PBEsol": 0.33, "LDA": 0.5}, "what_explains_them_in_r²SCAN+rVV10": {"angles_deg": [92.1, 92.6, 92.5], "volume_per_cation_site_A3": 34.04, "density_g_per_cm3": 7.874, "by_element": {"Ti": {"coordination": 5.1, "bond_A": 1.94, "bader_charge_e": 2.35, "mean_born_charge_e": 5.23, "shift_against_O_pm_per_MV_per_cm": 1.47}, "Hf": {"coordination": 6.3, "bond_A": 2.113, "bader_charge_e": 2.73, "mean_born_charge_e": 5.23, "shift_against_O_pm_per_MV_per_cm": 2.64}, "Zr": {"coordination": 6.4, "bond_A": 2.147, "bader_charge_e": 2.7, "mean_born_charge_e": 5.33, "shift_against_O_pm_per_MV_per_cm": 2.83}, "O": {"coordination": 3.1, "bond_A": 2.115, "bader_charge_e": -1.34, "mean_born_charge_e": -2.64}}, "mean_stress_in_the_plane_GPa": 2.6, "anions'_mean_tetragonal_shift_along_a_b_c_A": [0.35, 0.0, 0.03], "effective_polar_frequency_per_cm": 199, "ions'_part_of_the_permittivity_33": {"linear": 70.4, "between fields of ±1 MV/cm": 59.9}}}, "monoclinic (P2₁/c)": {"orientation": "It has its long axis (when stress-free) at about 55° to the film's normal, its twofold axis at about 55° to the film's normal and the normal within its obtuse angle.", "mean_static_permittivity": {"r²SCAN+rVV10": 21.5, "r²SCAN": 22.0, "PBEsol": 22.5, "LDA": 21.2}, "static_permittivity_normal_to_the_film": {"r²SCAN+rVV10": 21.8, "r²SCAN": 22.2, "PBEsol": 22.7, "LDA": 21.4}, "static_permittivity's_principal_values": {"r²SCAN+rVV10": [17.0, 22.6, 24.9], "r²SCAN": [17.0, 23.1, 25.9], "PBEsol": [17.4, 23.8, 26.2], "LDA": [16.7, 22.4, 24.3]}, "mean_optical_permittivity": {"r²SCAN+rVV10": 4.98, "r²SCAN": 4.94, "PBEsol": 5.41, "LDA": 5.42}, "gap_eV": {"r²SCAN+rVV10": 3.54, "r²SCAN": 3.52, "PBEsol": 3.16, "LDA": 3.18, "HSE06": 4.81}, "lattice_constants_A": {"r²SCAN+rVV10": [5.133, 5.32, 4.961], "r²SCAN": [5.158, 5.328, 4.976], "PBEsol": [5.125, 5.318, 4.95], "LDA": [5.073, 5.283, 4.909]}, "what_explains_them_in_r²SCAN+rVV10": {"angles_deg": [90.9, 95.9, 91.3], "volume_per_cation_site_A3": 33.67, "density_g_per_cm3": 7.961, "by_element": {"Ti": {"coordination": 5.9, "bond_A": 2.022, "bader_charge_e": 2.35, "mean_born_charge_e": 5.15, "shift_against_O_pm_per_MV_per_cm": 1.01}, "Hf": {"coordination": 6.7, "bond_A": 2.129, "bader_charge_e": 2.72, "mean_born_charge_e": 5.23, "shift_against_O_pm_per_MV_per_cm": 0.61}, "Zr": {"coordination": 6.7, "bond_A": 2.14, "bader_charge_e": 2.68, "mean_born_charge_e": 5.29, "shift_against_O_pm_per_MV_per_cm": 0.63}, "O": {"coordination": 3.4, "bond_A": 2.124, "bader_charge_e": -1.34, "mean_born_charge_e": -2.63}}, "mean_stress_in_the_plane_GPa": 0.8, "effective_polar_frequency_per_cm": 327, "ions'_part_of_the_permittivity_33": {"linear": 18.1, "between fields of ±1 MV/cm": 18.2}}}}, "changes": {"from": "Hf0.5Zr0.5O2 with Ti on 6.25% of the cation sites, as a (111) film at 0% biaxial strain", "the polar phase's static permittivity normal to the film": {"r²SCAN+rVV10": 11.0, "LDA": 6.3, "methods_agree_on_the_sign": "yes"}, "the polar phase's e33, in C/m²": {"r²SCAN+rVV10": -2.96, "LDA": -0.64, "methods_agree_on_the_sign": "yes"}, "the polar phase's d33 with its plane clamped, in pm/V": {"r²SCAN+rVV10": 10.26, "LDA": 3.94, "methods_agree_on_the_sign": "yes"}, "the tetragonal phase's static permittivity normal to the film, with its fourfold axis at about 55° to the film's normal": {"r²SCAN+rVV10": -11.2, "r²SCAN": -6.2, "PBEsol": -12.6, "LDA": -11.1, "methods_agree_on_the_sign": "yes", "note": "In at least one method the other case's tetragonal cell is far from its pure phase."}}, "r²SCAN+rVV10_structure_of_the_polar_phase": {"cell_A": [[10.658, -0.174, -0.224], [-0.143, 10.164, -0.224], [-0.143, -0.174, 10.177]], "fractional_positions": {"Ti": "0.9705 0.0010 0.9965; 0.7766 0.5108 0.7401", "Hf": "0.9834 0.9860 0.4975; 0.0155 0.7560 0.2426; 0.9899 0.4916 0.5017; 0.0138 0.2452 0.7347; 0.7352 0.7599 0.4988; 0.7396 0.2650 0.5109; 0.5121 0.7508 0.7454; 0.5168 0.7491 0.2443; 0.4758 0.4866 0.0035; 0.4851 0.4919 0.5049; 0.5128 0.2497 0.7435; 0.2714 0.9957 0.2501; 0.2360 0.7574 0.0084; 0.2333 0.7596 0.5032; 0.2312 0.2525 0.0004", "Zr": "0.0139 0.7646 0.7554; 0.9773 0.4878 0.9950; 0.0142 0.2543 0.2483; 0.7656 0.9958 0.7514; 0.7666 0.0004 0.2468; 0.7395 0.7538 0.9997; 0.7704 0.4951 0.2566; 0.7273 0.2641 0.9995; 0.4883 0.9871 0.0026; 0.4868 0.9870 0.5012; 0.5173 0.2587 0.2545; 0.2675 0.9942 0.7577; 0.2611 0.5013 0.7497; 0.2644 0.4927 0.2536; 0.2413 0.2545 0.5018", "O": "0.8565 0.8629 0.8723; 0.8875 0.8602 0.6223; 0.8550 0.8620 0.3709; 0.8995 0.8689 0.1184; 0.9288 0.6018 0.8275; 0.8218 0.5961 0.5775; 0.9361 0.5981 0.3354; 0.8246 0.6028 0.0891; 0.8270 0.3863 0.8748; 0.8943 0.3670 0.6295; 0.8635 0.3589 0.3782; 0.8867 0.3569 0.1231; 0.9311 0.1003 0.8394; 0.8333 0.1071 0.5902; 0.9352 0.0949 0.3308; 0.8209 0.0947 0.0722; 0.6077 0.8819 0.8738; 0.6390 0.8944 0.6225; 0.6078 0.8868 0.3742; 0.6442 0.8854 0.1235; 0.6839 0.6416 0.8193; 0.5739 0.6593 0.5743; 0.6815 0.6546 0.3261; 0.5728 0.6524 0.0732; 0.5798 0.3649 0.8944; 0.6472 0.3975 0.6443; 0.6148 0.3917 0.3901; 0.6361 0.3947 0.1345; 0.6780 0.1516 0.8264; 0.5797 0.1577 0.5753; 0.6869 0.1583 0.3335; 0.5755 0.1500 0.0882; 0.3555 0.8587 0.8796; 0.3888 0.8588 0.6295; 0.3555 0.8623 0.3791; 0.3960 0.8612 0.1296; 0.4323 0.5962 0.8312; 0.3246 0.5988 0.5792; 0.4350 0.5935 0.3316; 0.3216 0.5983 0.0858; 0.3349 0.3722 0.8822; 0.3928 0.3629 0.6302; 0.3625 0.3611 0.3787; 0.3865 0.3547 0.1279; 0.4321 0.0978 0.8360; 0.3295 0.0988 0.5856; 0.4353 0.0974 0.3332; 0.3190 0.0921 0.0768; 0.1022 0.8978 0.8928; 0.1373 0.8931 0.6322; 0.1062 0.8852 0.3839; 0.1510 0.8750 0.1423; 0.1772 0.6587 0.8321; 0.0766 0.6542 0.5845; 0.1812 0.6536 0.3301; 0.0723 0.6489 0.0771; 0.0880 0.3799 0.8731; 0.1407 0.3873 0.6237; 0.1122 0.3907 0.3760; 0.1372 0.3820 0.1241; 0.1797 0.1563 0.8207; 0.0786 0.1504 0.5703; 0.1835 0.1553 0.3228; 0.0682 0.1373 0.0742"}}, "notes_on_the_results": {"doubts": ["The polar phase's softest strain has a modulus of 33 GPa in r²SCAN+rVV10 and 81 GPa in LDA, so the constants d that involve it are uncertain.", "The polar phase's ions don't respond linearly to fields of ±1 MV/cm in r²SCAN+rVV10, so its linear values may hold only for much smaller ones.", "The polar phase's ions don't respond linearly to strains of ±0.5% in r²SCAN+rVV10, so its linear values may hold only for much smaller ones.", "The methods disagree widely on the polar phase's e33, in C/m²: from -4.78 to -2.36.", "In every method the tetragonal cell has distorted with the cell's own period, and only 23 to 50% of the Hf and Zr that could have eight bonds keep them. That can halve its permittivity."]}, "run_times": ["one phase's search with PET-MAD, and its r²SCAN+rVV10 relaxations in our DFT code, 3 runs (96 atoms): 216 to 412 s each on 4 vCPUs (AMD EPYC).", "one phase's search with PET-MAD, and its r²SCAN+rVV10 relaxations in our DFT code, 3 runs (96 atoms): 200 to 458 s each on 8 vCPUs (AMD EPYC).", "one phase's r²SCAN+rVV10 relaxations in our DFT code as a clamped film, with starts and steps from PET-MAD, 3 runs (96 atoms): 220 to 902 s each on 8 vCPUs (AMD EPYC, Intel Xeon).", "r²SCAN+rVV10 relaxations and responses to fields and strains, for 3 phases, in our DFT code (96 atoms): 3,135 s on 16 vCPUs (AMD EPYC).", "the phases relaxed again in r²SCAN, in our DFT code, with steps from PET-MAD (96 atoms): 600 s on 8 vCPUs (Intel Xeon).", "r²SCAN relaxations and responses to fields and strains, for 2 phases, in our DFT code (96 atoms): 1,154 s on 16 vCPUs (Intel Xeon).", "the phases relaxed again in PBEsol, in our DFT code, with steps from PET-MAD (96 atoms): 258 s on 8 vCPUs (Intel Xeon).", "PBEsol relaxations and responses to fields and strains, for 2 phases, in our DFT code (96 atoms): 879 s on 16 vCPUs (Intel Xeon 6975P-C).", "the phases relaxed again in LDA, in our DFT code, with steps from PET-MAD (96 atoms): 360 s on 8 vCPUs (Intel Xeon).", "LDA relaxations and responses to fields and strains, for 3 phases, in our DFT code (96 atoms): 2,359 s on 16 vCPUs (Intel Xeon).", "HSE06 single points in our DFT code, with a search for lower electronic states (96 atoms): 849 s on 16 vCPUs (AMD EPYC)."]}